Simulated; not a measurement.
{"formula": "TiRuRhSb", "space_group": "I-4m2", "property": "relaxed structure and formation energy", "method": {"name": "r²SCAN", "program": "dft", "known_error": "On compounds other than oxides and halides in our tests, it missed measured formation enthalpies by 0.06 eV per atom and volumes by 1.6% on average. Its competing phases and elements may have used any of our builds. Put on one zero, their energies agreed within 0.13 meV per atom in nine of ten, but about one magnetic run in fifty ended in another state."}, "notes": ["A learned potential took the relaxation's first steps, and DFT finished it. No distortion of lower symmetry was looked for, except any that an order of spins or orbitals brings, so the crystal may be unstable against one.", "The values with spin–orbit coupling rest on a further run, with no atom moved. All the others leave it out.", "The hull is built from a list of measured and predicted phases of these elements, in the same method. Most of those were relaxed by a learned potential and then loosely by DFT, which in a few left the potential's cell as it was.", "In our tests the cohesive energies of 22 transition metals missed by 0.4 eV per atom on average, and a compound carries its elements' errors in proportion.", "The states at the Fermi level are averaged over about 0.1 eV.", "Our list of phases has no other structure of this formula, so none was compared."], "values": {"formation_energy_eV_per_atom": -0.603, "energy_above_hull_meV_per_atom": 104, "cohesive_energy_eV_per_atom": 5.34, "band_gap_eV": 0.0, "states_at_fermi_level_per_eV_per_atom": 0.19, "unenhanced_sommerfeld_coefficient_mJ_per_K2_per_mol_of_atoms": 0.46, "density_g_per_cm3": 10.03, "volume_Å3_per_atom": 15.47, "magnetic_order": "none", "formation_energy_with_spin_orbit_eV_per_atom": -0.597, "band_gap_with_spin_orbit_eV": 0.0, "states_at_fermi_level_with_spin_orbit_per_eV_per_atom": 0.19, "dimensions_of_bonding": 3, "is_polar": false, "nearest_neighbours_Å": {"Ru–Sb": 2.75, "Ti–Rh": 2.75, "Ti–Ru": 2.75}, "neighbours": {"Ti": "4 Ru at 2.75 Å, 4 Rh at 2.75 Å and 4 Sb at 2.91 Å [cuboctahedron]", "Ru": "4 Ti at 2.75 Å, 4 Sb at 2.75 Å and 4 Rh at 2.91 Å [cuboctahedron]", "Rh": "4 Ti at 2.75 Å, 4 Sb at 2.75 Å and 4 Ru at 2.91 Å [cuboctahedron]", "Sb": "4 Ru at 2.75 Å, 4 Rh at 2.75 Å and 4 Ti at 2.91 Å [cuboctahedron]"}, "lowest_mixture_of_other_formulas": [{"formula": "TiRhSb", "space_group": "F-43m", "share_of_atoms": 0.75, "formation_energy_eV_per_atom": -0.941, "structure_is_by_analogy": true}, {"formula": "Ru", "share_of_atoms": 0.25}], "energy_above_that_mixture_meV_per_atom": 104}, "structure": {"cell": {"a": 4.115, "c": 7.31}, "sites": [["Ti", "2a", 0, 0, 0], ["Ru", "2c", 0, 0.5, 0.25], ["Rh", "2d", 0, 0.5, 0.75], ["Sb", "2b", 0, 0, 0.5]], "relaxed_in": "r²SCAN", "before_relaxation": {"source": "a calculated one from the Alexandria database", "space_group": "I-4m2", "cell": {"a": 4.141, "c": 7.365}, "sites": [["Ti", "2a", 0, 0, 0], ["Ru", "2c", 0, 0.5, 0.25], ["Rh", "2d", 0, 0.5, 0.75], ["Sb", "2b", 0, 0, 0.5]]}}, "notes_on_the_results": {"notes": ["The formation energy is relative to ω-Ti (lower in r²SCAN than its usual form), hcp Ru, fcc Rh and rhombohedral Sb.", "No lower state came from starting with parallel or opposed spins.", "It has no gap, as the valence and conduction bands overlap, by at least 0.57 eV.", "With spin–orbit coupling it has no gap, as the valence and conduction bands overlap by at least 0.63 eV. Without it there is none, as they overlap by at least 0.57 eV. The two overlaps come from different k-points, so a change in them needn't all be the coupling's."]}, "run_times": {"relaxation_and_ground_state": ["The learned potential PET-MAD, first guess at the structure, which DFT may not use (4 atoms): 11 s on 4 vCPUs (Intel Xeon).", "r²SCAN single point, 8 runs: from 5 s (4 atoms, 600 k-points, light settings) to 50 s (8 atoms, 300 k-points, spin-polarised, light settings) on 4 vCPUs, summing to 2.1 min.", "r²SCAN relaxation (4 atoms, 600 k-points, 5 steps): 18 s on 4 vCPUs (Intel Xeon).", "r²SCAN relaxation (4 atoms, 3,456 k-points, 4 steps): 7 s on 16 vCPUs (AMD EPYC).", "r²SCAN single point with band energies, 3 runs (4 atoms, 800 k-points): from 7 s (bands at 39 k-points) to 14 s (bands at 301 k-points) on 4 vCPUs, summing to 33 s.", "r²SCAN single point with band energies (4 atoms, 800 k-points, bands at 970 k-points): 9 s on 16 vCPUs (AMD EPYC).", "r²SCAN single point with density of states (4 atoms, 14×14×14 k-mesh): 28 s on 4 vCPUs (Intel Xeon).", "r²SCAN+SOC single point with density of states (4 atoms, 14×14×14 k-mesh): 24 s on 16 vCPUs (AMD EPYC).", "r²SCAN+SOC single point with band energies (4 atoms, 14×14×14 k-mesh, bands at 9 k-points): 18 s on 16 vCPUs (AMD EPYC).", "Together these used 30 vCPU-minutes."]}}